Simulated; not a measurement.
{"material": "amorphous Ta₀.₉Al₀.₁O₂.₄ on GaN", "family": "amorphous insulators on GaN and silicon carbide", "design": {"channel": "GaN", "host": "Ta", "guest": "Al", "share": 0.1, "nitrogen": 0}, "what": "one cell of amorphous Ta₀.₉Al₀.₁O₂.₄", "formula": "Al3Ta27O72", "method": "Quenched from the melt with the learned potential PET-MAD, which also gave the vibrations, and relaxed with its cell in r²SCAN (our DFT code). The gap with vibrations is from one snapshot, so its difference from the gap at rest is noisy. A gap is at Γ. It passes over one filled level for every 20 anions, and up to as many empty ones that are spread over fewer than ten atoms. The optical permittivity is from r²SCAN in VASP.", "check_against_measurements": {"summary": "Barriers for holes were compared with 18 photoemission values from three groups, mostly of simple oxides on GaN. A change of insulator within one group's values was 0.63 eV off, against 1.03 eV for predicting no change, but among the metal oxides alone it was hardly better than predicting no change. Barriers for electrons failed the same check (1.6 eV off, no better than no change), and oxynitrides, the interface's own dipole and the other properties are unchecked.", "properties": {"barrier for holes": {"bar": "missed, with an error in a change of 0.63 eV, where 0.5 was allowed and predicting no change gives 1.03", "least_change_taken_as_resolved": "0.65 eV"}}, "failed": {"barrier for electrons": "an error in a change of 1.63 eV, against a bar of 0.50 and 1.60 for predicting no change"}}, "known_limit": "Against 12 measured cases on GaN and SiC, ten of this method's conduction edges were within about 0.8 eV, as often high as low. MgO's was about 3 eV too low, and that of an oxide of Al and Ti 1.5 eV too high. So a change in the barrier for electrons between insulators was no better than predicting none.", "caveats": ["By our own rule, a cell is partly crystallised if its cations' strongest Bragg peak is over half a perfect crystal's. Glassy ones have 0.15 to 0.4 of it, and some lie between.", "The hybrid's gaps of these glasses can miss those of real films by about 2 eV either way. Silica's is 9.9 eV against a measured 8.9 (Afanas'ev and Stesmans, 2000), and MgO's barriers on GaN are 2.3 eV for holes and 0.1 for electrons, against a measured 1.2 and 2.8 (Supardan and colleagues, 2019)."], "quench_ps": 14.4, "partly_crystallised": false, "density_g_cm3": 6.417, "optical_permittivity_zz": 3.776, "gap_ev": {"r2scan": 3.922, "hse06": 4.975, "dielectric_dependent_pbe0": 5.878, "dielectric_dependent_pbe0_with_vibrations": 5.748}, "cations": {"Al": {"anions_around": 4.0, "median_bond_angstrom": 1.746}, "Ta": {"anions_around": 5.407, "median_bond_angstrom": 1.944}}, "largest_force_left_ev_angstrom": 0.048, "structure_from_learned_potential": {"lattice_angstrom": [[11.626, 0.0, 0.0], [0.0, 11.626, 0.0], [0.0, 0.0, 11.626]], "sites_fractional": [["O", 0.1323, 0.7535, 0.8557], ["O", 0.7935, 0.7416, 0.5243], ["O", 0.3454, 0.2099, 0.2584], ["O", 0.7051, 0.9487, 0.8958], ["Ta", 0.7529, 0.0285, 0.762], ["O", 0.1598, 0.3365, 0.3274], ["O", 0.5409, 0.7635, 0.0047], ["O", 0.2153, 0.5106, 0.4687], ["O", 0.7191, 0.6561, 0.2963], ["Ta", 0.0389, 0.7182, 0.7206], ["Al", 0.8246, 0.6565, 0.4007], ["Ta", 0.3804, 0.3723, 0.6878], ["O", 0.7349, 0.8763, 0.6746], ["O", 0.6867, 0.1743, 0.7513], ["Ta", 0.1047, 0.7761, 0.0118], ["O", 0.9054, 0.5537, 0.199], ["O", 0.714, 0.5212, 0.6882], ["Ta", 0.4021, 0.7463, 0.11], ["O", 0.9474, 0.121, 0.1087], ["O", 0.076, 0.5596, 0.7173], ["O", 0.5672, 0.2815, 0.9718], ["O", 0.4107, 0.5086, 0.6222], ["O", 0.1639, 0.2341, 0.0993], ["O", 0.2221, 0.0141, 0.7131], ["Ta", 0.3809, 0.0616, 0.1637], ["O", 0.0365, 0.3337, 0.5264], ["Ta", 0.9895, 0.4835, 0.0641], ["Ta", 0.7639, 0.6144, 0.1476], ["O", 0.0649, 0.2296, 0.7703], ["O", 0.5465, 0.197, 0.4008], ["O", 0.1755, 0.7021, 0.3292], ["O", 0.4147, 0.6913, 0.2564], ["O", 0.5553, 0.0817, 0.1702], ["O", 0.7584, 0.1264, 0.2831], ["Ta", 0.3824, 0.1588, 0.4185], ["Ta", 0.0461, 0.3872, 0.7512], ["O", 0.2073, 0.3699, 0.6662], ["Al", 0.6799, 0.8136, 0.9517], ["Ta", 0.3769, 0.0556, 0.7129], ["Ta", 0.6913, 0.3969, 0.0044], ["O", 0.5838, 0.6978, 0.6026], ["O", 0.8648, 0.3255, 0.3495], ["Ta", 0.4142, 0.2791, 0.9462], ["O", 0.4168, 0.0723, 0.5574], ["O", 0.8657, 0.5314, 0.4727], ["Ta", 0.7865, 0.9172, 0.5166], ["Ta", 0.0653, 0.7938, 0.411], ["Ta", 0.506, 0.6323, 0.894], ["Ta", 0.1004, 0.0855, 0.0682], ["O", 0.7519, 0.2921, 0.1165], ["O", 0.3841, 0.2033, 0.7858], ["O", 0.3645, 0.4076, 0.8455], ["O", 0.5453, 0.3427, 0.6957], ["O", 0.7621, 0.3501, 0.8652], ["O", 0.2201, 0.0226, 0.163], ["O", 0.4161, 0.9068, 0.1233], ["O", 0.4684, 0.9547, 0.7777], ["O", 0.0115, 0.6543, 0.0373], ["O", 0.2405, 0.7619, 0.0949], ["O", 0.7401, 0.3127, 0.5535], ["O", 0.2093, 0.1568, 0.4523], ["O", 0.8252, 0.5032, 0.0094], ["Ta", 0.2406, 0.3625, 0.1845], ["Ta", 0.1925, 0.3547, 0.4851], ["O", 0.3564, 0.3038, 0.5167], ["Ta", 0.305, 0.6135, 0.3657], ["O", 0.3752, 0.1345, 0.0163], ["O", 0.9673, 0.3446, 0.1406], ["O", 0.9389, 0.7352, 0.3399], ["O", 0.4249, 0.0216, 0.3341], ["O", 0.1464, 0.9347, 0.3857], ["O", 0.149, 0.4772, 0.1183], ["O", 0.4215, 0.6754, 0.7676], ["O", 0.5839, 0.4951, 0.8981], ["O", 0.0268, 0.8939, 0.7227], ["O", 0.1223, 0.0654, 0.9124], ["O", 0.3633, 0.3617, 0.0725], ["O", 0.8976, 0.3831, 0.6835], ["O", 0.9434, 0.9275, 0.4591], ["O", 0.6574, 0.7131, 0.834], ["Ta", 0.0613, 0.0521, 0.7519], ["Ta", 0.7043, 0.3435, 0.7126], ["O", 0.0425, 0.912, 0.0594], ["O", 0.0286, 0.0966, 0.5931], ["O", 0.077, 0.7368, 0.5582], ["O", 0.8999, 0.0607, 0.8069], ["Ta", 0.8737, 0.2287, 0.2114], ["O", 0.0263, 0.4277, 0.9073], ["Ta", 0.7217, 0.6808, 0.6797], ["Ta", 0.6135, 0.0759, 0.3177], ["O", 0.6706, 0.9427, 0.4047], ["Al", 0.4428, 0.6551, 0.618], ["O", 0.3903, 0.6153, 0.0075], ["O", 0.6384, 0.5151, 0.1161], ["O", 0.9891, 0.1426, 0.3288], ["O", 0.8848, 0.6986, 0.7434], ["Ta", 0.0676, 0.0687, 0.4405], ["O", 0.3702, 0.6875, 0.4908], ["O", 0.3293, 0.4769, 0.2773], ["O", 0.7645, 0.7487, 0.0579], ["Ta", 0.8782, 0.3776, 0.4992], ["O", 0.7902, 0.0571, 0.5885]]}, "structure_after_r2scan": {"lattice_angstrom": [[11.982, 0.072, -0.185], [0.072, 11.462, 0.069], [-0.185, 0.069, 11.532]], "sites_fractional": [["O", 0.1182, 0.767, 0.8587], ["O", 0.7919, 0.7433, 0.517], ["O", 0.3372, 0.2047, 0.2652], ["O", 0.7066, 0.9534, 0.8864], ["Ta", 0.7586, 0.0328, 0.7546], ["O", 0.1551, 0.3359, 0.3327], ["O", 0.5485, 0.7643, 0.0001], ["O", 0.2209, 0.5112, 0.4683], ["O", 0.7241, 0.6568, 0.285], ["Ta", 0.0307, 0.7279, 0.7194], ["Al", 0.8258, 0.6588, 0.3939], ["Ta", 0.3819, 0.3739, 0.6882], ["O", 0.7359, 0.8805, 0.6654], ["O", 0.6821, 0.1717, 0.7386], ["Ta", 0.1095, 0.7738, 0.0186], ["O", 0.908, 0.5551, 0.1956], ["O", 0.7152, 0.5237, 0.6803], ["Ta", 0.4114, 0.7416, 0.104], ["O", 0.939, 0.1136, 0.1107], ["O", 0.0785, 0.5648, 0.7229], ["O", 0.5619, 0.2909, 0.9854], ["O", 0.4124, 0.5106, 0.6184], ["O", 0.1544, 0.2245, 0.1098], ["O", 0.2122, 0.02, 0.7269], ["Ta", 0.3775, 0.0558, 0.1672], ["O", 0.0431, 0.3511, 0.5389], ["Ta", 0.9892, 0.4795, 0.0666], ["Ta", 0.7694, 0.6163, 0.1369], ["O", 0.0777, 0.2318, 0.7688], ["O", 0.5348, 0.1942, 0.4173], ["O", 0.1722, 0.7007, 0.3223], ["O", 0.4124, 0.6818, 0.2511], ["O", 0.5469, 0.0945, 0.1798], ["O", 0.7501, 0.1417, 0.2924], ["Ta", 0.3784, 0.1471, 0.4282], ["Ta", 0.0495, 0.3968, 0.7513], ["O", 0.2151, 0.3756, 0.672], ["Al", 0.6789, 0.8178, 0.9446], ["Ta", 0.3643, 0.0509, 0.7265], ["Ta", 0.6937, 0.396, 0.9991], ["O", 0.5841, 0.7005, 0.593], ["O", 0.8779, 0.3173, 0.3581], ["Ta", 0.4138, 0.2803, 0.9519], ["O", 0.4033, 0.0563, 0.5688], ["O", 0.8638, 0.5314, 0.4689], ["Ta", 0.7938, 0.921, 0.5092], ["Ta", 0.064, 0.7898, 0.4081], ["Ta", 0.5152, 0.6333, 0.8857], ["Ta", 0.0909, 0.0762, 0.0798], ["O", 0.7557, 0.2931, 0.1154], ["O", 0.3865, 0.2042, 0.7893], ["O", 0.3777, 0.4133, 0.8468], ["O", 0.544, 0.3421, 0.6887], ["O", 0.7572, 0.3403, 0.8614], ["O", 0.2248, 0.0148, 0.1644], ["O", 0.4249, 0.9041, 0.125], ["O", 0.4427, 0.9446, 0.8026], ["O", 0.0218, 0.649, 0.039], ["O", 0.2549, 0.7566, 0.0788], ["O", 0.7463, 0.3161, 0.5552], ["O", 0.2085, 0.1537, 0.459], ["O", 0.827, 0.5002, 0.0054], ["Ta", 0.237, 0.3522, 0.1916], ["Ta", 0.1934, 0.3547, 0.4907], ["O", 0.3522, 0.2983, 0.523], ["Ta", 0.3019, 0.6129, 0.3604], ["O", 0.3752, 0.1308, 0.0188], ["O", 0.9634, 0.3395, 0.1452], ["O", 0.9375, 0.7354, 0.3363], ["O", 0.4249, 0.0156, 0.3399], ["O", 0.1487, 0.93, 0.3972], ["O", 0.1433, 0.4673, 0.1215], ["O", 0.4305, 0.6823, 0.7587], ["O", 0.5943, 0.495, 0.8797], ["O", 0.0209, 0.8993, 0.7084], ["O", 0.1049, 0.0573, 0.9232], ["O", 0.3491, 0.3561, 0.0728], ["O", 0.9039, 0.3875, 0.6884], ["O", 0.947, 0.9274, 0.4552], ["O", 0.6599, 0.7174, 0.8255], ["Ta", 0.0557, 0.0633, 0.7544], ["Ta", 0.6966, 0.349, 0.7072], ["O", 0.047, 0.9019, 0.0866], ["O", 0.0235, 0.1062, 0.5907], ["O", 0.0726, 0.7298, 0.5557], ["O", 0.901, 0.0709, 0.8052], ["Ta", 0.8735, 0.2242, 0.2146], ["O", 0.0252, 0.4249, 0.9087], ["Ta", 0.7205, 0.6868, 0.6715], ["Ta", 0.611, 0.0864, 0.325], ["O", 0.6746, 0.9458, 0.4003], ["Al", 0.447, 0.6577, 0.6094], ["O", 0.4072, 0.6108, 0.9998], ["O", 0.6429, 0.5224, 0.1012], ["O", 0.9962, 0.135, 0.322], ["O", 0.8824, 0.7013, 0.7374], ["Ta", 0.0702, 0.0665, 0.4441], ["O", 0.3682, 0.6915, 0.4837], ["O", 0.3238, 0.4705, 0.2788], ["O", 0.771, 0.7535, 0.0478], ["Ta", 0.8835, 0.3784, 0.5056], ["O", 0.7991, 0.0613, 0.5823]]}, "run_times": ["r²SCAN and HSE06 on the channel's crystal in our DFT code (4 atoms): 11 s on 16 vCPUs (Intel Xeon).", "melt, quench and vibrations of the glass with PET-MAD, 6 runs (102 atoms): 797 to 1,451 s each on 4 vCPUs (AMD EPYC, Intel Xeon).", "r²SCAN relaxation of the glass in our DFT code, 6 runs (102 atoms): 92 to 294 s each on 16 vCPUs (AMD EPYC).", "levels of the glass in our DFT code, once with HSE06 and twice with dielectric-dependent PBE0, 6 runs (102 atoms): 207 to 438 s each on 16 vCPUs (AMD EPYC, Intel Xeon).", "melt and quench of the insulator on the channel with PET-MAD, 10 runs (279 atoms): 1,148 to 1,778 s each on 16 vCPUs (AMD EPYC, Intel Xeon).", "r²SCAN relaxation of the stack in our DFT code, 10 runs (369 atoms): 401 to 1,709 s each on 16 vCPUs (AMD EPYC, Intel Xeon)."]}